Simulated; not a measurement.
{"formula": "LaMg3Al8", "space_group": "P3m1", "property": "plasma frequency and Fermi velocity", "method": {"name": "r²SCAN", "program": "The DFT code and BoltzTraP2 26.3.1", "known_error": "In our tests on 28 metals, its plasma frequencies missed the measured ones by 13% in the median and were mostly too high, most of all in the magnets Fe and FeSn, at 1.7 and 2.6 times the measured."}, "notes": ["BoltzTraP2 interpolated the bands from 806 irreducible k-points. The sums over the Fermi surface are at 300 K, without spin–orbit coupling. The plasma frequency is Drude's, unscreened. All electrons are taken to have one mean free path λ, which isn't calculated. Correlations that make electrons heavier are left out."], "structure": {"cell": {"a": 5.545, "c": 8.787}, "sites": [["La", "1a", 0, 0, 0], ["Mg", "1a", 0, 0, 0.3798], ["Mg", "1b", "1/3", "2/3", 0.4997], ["Mg", "1b", "1/3", "2/3", 0.8574], ["Al", "1c", "2/3", "1/3", 0.4432], ["Al", "1c", "2/3", "1/3", 0.9361], ["Al", "3d", 0.4961, 0.5039, 0.1937], ["Al", "3d", 0.8377, 0.1623, 0.6811]], "relaxed_in": "r²SCAN", "starting_structure": "a calculated one from the Alexandria database"}, "values": {"plasma_frequency_eV": 4.24, "rms_fermi_velocity_1e5_m_per_s": 6.4, "resistivity_times_mean_free_path_1e-16_ohm_m2": 19.0, "lowest_plasma_frequency_eV": 3.22, "highest_plasma_frequency_eV": 4.67, "resistivity_times_mean_free_path_along_best_axis_1e-16_ohm_m2": 16.2, "resistivity_times_mean_free_path_along_worst_axis_1e-16_ohm_m2": 29.3}, "ground_state": {"method": "r²SCAN", "program": "dft", "energy_above_hull_meV_per_atom": 25, "magnetic_order": "none"}, "notes_on_the_results": {"notes": ["The plasma frequency is 4.67 eV in the ab plane and 3.22 along c, with a root mean square of 4.24. On their own k-mesh, these sums have 0.33 states per eV and atom at the Fermi level.", "The resistivity times λ is 16.2 × 10⁻¹⁶ Ω m² in the ab plane and 29.3 along c, with a harmonic mean of 19.0."]}, "run_times": {"this_property": ["r²SCAN single point with band energies, 7 runs (12 atoms, 240 k-points): from 11 s (bands at 54 k-points) to 36 s (bands at 806 k-points) on 16 vCPUs (AMD EPYC), summing to 2.6 min.", "BoltzTraP2, band interpolation and Boltzmann transport, 4 runs (12 atoms): from 5 s (7 bands, 54 irreducible k-points) to 13 s (8 bands, 806 irreducible k-points) on 4 vCPUs (AMD EPYC), summing to 33 s.", "Together these used 44 vCPU-minutes."]}}